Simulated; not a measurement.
{"formula": "CsTbS2", "space_group": "P6_3/mmc", "property": "refractive index and optical absorption", "method": {"name": "r²SCAN+rVV10 by independent particles, moved to HSE06's gap, without excitons, local fields, phonons or spin–orbit coupling", "program": "our DFT code", "known_error": "We have no test with 4f electrons held in the core, and in our tests on 54 other crystals with direct gaps over 1.2 eV, it missed the refractive index measured below the gap by 3% on average."}, "notes": ["The 4f electrons of Tb are held in the core, so every transition from or to them is missing, and the real crystal can absorb light below these onsets.", "The onsets share the error of HSE06's gap. In our tests on six semiconductors with 4f electrons in the core, HSE06's gap was narrower than the measured one, mostly an edge of absorption, by 0.35 eV on average and by up to 0.6.", "The remaining notes are on the crystal's structure and ground state.", "Tb is calculated as trivalent, with its 4f electrons held in the core, so their moment and levels are left out. Its PAW file is pslibrary's, regenerated with an added f projector that was set by agreement with VASP.", "The gap in r²SCAN+rVV10 is usually too narrow, but the 4f levels that are left out, above all Pr's and Tb's, can really lie inside a wide gap, and make the real one narrower still."], "caution": "Some of these results are doubtful; see the notes after them.", "values": {"refractive_index_at_long_wavelengths": 2.18, "electronic_permittivity": 4.75, "refractive_index_at_589_nm": 2.28, "refractive_index_at_589_nm_by_polarisation": {"across c": 2.3, "along c": 2.23}, "birefringence_at_long_wavelengths": 0.055, "birefringence_at_589_nm": 0.068, "abbe_number": 16, "onset_of_direct_absorption_at_1_per_μm_eV": 3.7, "onset_above_band_gap_eV": 0.63, "onset_of_direct_absorption_at_10_per_μm_eV": 3.86, "direct_absorption_at_589_nm_per_μm": 0, "efficiency_of_an_ideal_solar_cell_0.5_μm_thick_by_direct_absorption_percent": 0.4}, "structure": {"cell": {"a": 4.073, "c": 16.015}, "sites": [["Cs", "2c", "1/3", "2/3", 0.25], ["Tb", "2a", 0, 0, 0], ["S", "4f", "1/3", "2/3", 0.592]], "relaxed_in": "r²SCAN+rVV10", "starting_structure": "a calculated one from the Materials Project"}, "ground_state": {"method": "r²SCAN+rVV10", "program": "our DFT code", "energy_above_hull_meV_per_atom": 0, "magnetic_order_without_4f_moments": "none"}, "notes_on_the_results": {"notes": ["Every transition is moved up by 0.65 eV, which makes the least direct gap 3.70 eV, as in HSE06. The band gap in HSE06 is 3.06 eV, and without phonons nothing is absorbed between the two.", "The transition across r²SCAN+rVV10's least direct gap, at M, is allowed: its Kane energy 2|p|²/m is 2.5 eV, as a mean over polarisations (2.2 across c and 3.1 along c). That is summed over the 2 transitions within about 0.03 eV of the lowest.", "Up to 11 eV, the mean ε₂, smoothed, has peaks of 5.2 at 4.6 eV, 8.6 at 7.1 eV and 8.1 at 7.8 eV.", "Sunlight (AM1.5G) offers 1.5 mA/cm² above the band gap of 3.06 eV, of which a film 500 nm thick on a mirror, with no reflection at its front, absorbs 0.2. With only the radiative loss of a perfect absorber with that gap, a film's efficiency would be 0.4%. That counts only direct absorption. With so indirect a gap a real film also absorbs with a phonon's help, as silicon does, and could be far more efficient."]}, "run_times": {"this_property": ["Our DFT code, HSE06 single point (8 atoms, 72 k-points): 15 s on 16 vCPUs (AMD EPYC).", "Our DFT code, r²SCAN+rVV10 single point with independent-particle optics, 2 runs (8 atoms, 98 k-points): 10 s (1 k-point for the optics, 28 empty bands) and 89 s (52 empty bands) on 4 vCPUs (AMD EPYC).", "Together these used 11 vCPU-minutes."]}}